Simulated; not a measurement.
{"film": "amorphous Ga–Zn oxide (Ga:Zn = 5:1)", "defect": "one H in an oxygen vacancy", "series": "Single H atoms in oxygen vacancies in amorphous Ga–Zn oxide (Ga:Zn = 5:1), from site to site", "method": "Plane-wave PAW DFT in our DFT code, at the one k-point (¼, ¼, ¼) and at the film's own fixed lattice. r²SCAN found the structures, with the middle of a smooth cutoff at 330 eV in the searches and then at 540 eV. HSE06, DD-PBE0 and HISS are single points at those structures, at 510 eV. DD-PBE0 has 1/ε∞ = 0.309 of exact exchange, by the film's calculated ε∞, and HISS is a double range-separated hybrid. An even number of electrons was relaxed without spin, and then tested for a lower magnetic state in r²SCAN, but in the hybrids only at saddles with a narrow gap. \"HSE06, relaxed\" is no single point, but has each structure converged again in HSE06. At each charge DFT relaxed starting structures about the site, and for a full shell that stayed there a learned potential proposed more. The lowest form at the site was taken, which needn't be the lowest in the cell. Where hops were searched, it then settled, step by step, into any lower minimum that it reaches with its electrons kept, either over less than 0.2 eV or, if that minimum is no hop away, by a way no higher than its lowest hop. Values are for the settled form unless they say otherwise. Only forms with the H on metal were searched, and a hydroxyl beside trapped electrons may lie lower. Further electrons count as the defect's if a metal within 4.2 Å of the H has a good share of them, so their trap may be a new bond beside it. Some starts at −1 moved metals or an O by 1 to 3 Å to make room for one, and how fast such a form arises is unknown. The learned potential followed up only the first round of those starts, and only where that gave a new or lower form. A formation energy has the Fermi level at the conduction edge, counts O from ½O₂ and H from ½H₂ at rest, and has Kumagai and Oba's correction for a charge's images. A level (q/q′) is the Fermi level at which those charges tie. Levels are counted from the same method's conduction edge in the perfect cell, with its atoms at rest, so a negative one is in the gap and a positive one in the band. That edge is at Γ, from a 2×2×2 mesh. Electrons that spread over more than a quarter of the atoms are the band's, and give no value. Atoms' shares and charges, lengths and harmonic wavenumbers are r²SCAN's. A free energy adds the ideal gas and three modes for each atom that comes or goes, and no other change in the film's vibrations or edges. To see whether the glass itself had relaxed, each full shell's form was undone, with any missing O put back in the best of up to 25 holes. A form one hop away wasn't, and may include such a gain. It's the end of one of the lowest few hops, and others may end lower. In, Ga and Zn count as bonded to O within 2.65, 2.35 and 2.5 Å, and to H within 2.45, 2.2 and 2.25. A bond to O is broken or made if it passes that by 0.15 Å on both sides. Coordinates are in Å from the O, the vacant site, the H or the middle of two H.", "film's_making": "The film is modelled by 8 cubic, periodic and stoichiometric cells of 174 atoms, with no surface and no hydrogen of their own. A learned potential cooled each from a melt, at 10 K/ps from 1,900 to 700 K, at no pressure. r²SCAN relaxed the cells to zero pressure, though a cube keeps a shear stress of about 1 GPa, and aged them: it put a vacancy (neutral, and +2) or a proton at each O, or a hydride beside each metal atom, relaxed, undid that and relaxed again, and kept any form that was over 0.04 eV lower with no O–O or metal–metal bond. A wider search can still find lower ones. A sputtered or ALD film isn't made so, and its structure may differ.", "known_errors": "At 34 sites r²SCAN's search was repeated with twice the effort and another seed. Of their 60 forms, 49 kept their energy within 0.05 eV. Seven came out lower, by up to 0.4 eV (about 30% of r²SCAN's gap), and four higher, by up to 0.75. Forms in five compositions were relaxed again in cells eight times as large, in r²SCAN at the lower cutoff and with no new search. Some bare vacancies then gave their electrons to the band, and fell by 0.4 to 1.5 eV (30% of r²SCAN's gap or more), so the small cell can hold forms that a film wouldn't. They were all three neutral ones whose filled level lay within 0.3 eV of the conduction edge, three of 13 from there to 0.7, and seven of nine at +1 within 0.6, but none of 13 deeper forms. With electrons kept at the defect, 39 levels moved by 0.05 eV (root mean square; 4% of that gap), and 81 formation energies by 0.06, but 20 others, in which more than five atoms move over 0.5 Å, by 0.18 (15%). At the same structures, 16 r²SCAN levels differed in VASP by 0.04 eV, and 40 formation energies by 0.07 (root mean squares; 3 and 5% of the gap). From each method's conduction edge, 29 levels lay on average 0.57 eV higher in r²SCAN than in the RPA with G₀W₀'s edge, and 0.40 higher in HSE06 (19 and 14% of G₀W₀'s gap). DD-PBE0's and HISS's differed from the RPA's by 2 and 5% of it (root mean squares), though their gaps are 17% wider. Those tests were made before starts that rearrange the film were added at −1. With about twice the starts, that form's energy then stayed within 0.05 eV at 11 of 16 sites, fell at two, by up to 0.7 eV (about half of r²SCAN's gap), and rose at three, by up to 0.5. In cells eight times as large, 20 forms with two electrons trapped beside one H were relaxed again too. Five of the nine whose filled level lay over r²SCAN's conduction edge or within 0.3 eV of it gave them to the band, but none of 11 deeper ones. With their electrons kept, their levels moved by 0.05 eV (root mean square; 3% of r²SCAN's gap). ", "lab_check": "We found no measured thermodynamic level or formation energy of this defect in an amorphous film, so those and their trends with composition are unchecked. In crystalline ZnO, r²SCAN makes H on an O site a shallow donor, as is observed. Five of hydrogen's harmonic wavenumbers in crystalline ZnO and In₂O₃ were 5.3% from measured ones in r²SCAN (root mean square, with the stretches' anharmonicity taken out), which just misses our bar of 5%. This defect's two were 8% low and 5% high. HSE06's gap of amorphous InGaZnO₄ is 21% under measured ones, and DD-PBE0's and HISS's are 8 to 9% over.", "cell": {"atoms": "Ga60 Zn12 O102", "side_Å": 12.78, "film's_density_g/cm³": 5.2}, "site": "cell 6, site 141 (Ga2Zn), an O that was chosen at random, apart from its cell's others", "that_O_in_the_perfect_film": {"its_metals_(and_how_many_O_each_has)": "Ga at 1.81 Å (4 O), Ga at 1.84 Å (4 O), Zn at 2.08 Å (5 O)", "Bader_charge_e": -1.32, "electron's_potential_energy_over_the_mean_at_O_eV": 0.04, "atoms_within_3.5_Å_xyz": "O 0.00 0.00 0.00; Ga -1.37 1.14 -0.35; Ga -0.47 -1.40 1.09; Zn 2.00 0.55 -0.17; O 2.27 -1.37 -0.63; O 0.19 -0.91 2.70; Ga 0.90 -2.27 -1.49; O 1.45 2.18 -1.18; O -0.03 -2.88 0.03; O -2.87 0.31 0.35; O -1.48 1.37 -2.16; O -0.52 -1.60 -2.51; Ga -0.41 0.14 -3.10; O -1.69 2.57 0.72; O -2.22 -1.91 1.39; O 1.39 0.34 -3.09; O 2.75 1.09 1.70"}, "cell's_gap_eV": {"r²SCAN": 2.15, "HSE06": 3.37, "DD-PBE0": 4.68, "HISS": 4.33, "HSE06, relaxed": 3.42}, "calculated_static_permittivity_in_the_correction": 11.0, "charges": [{"charge": "+1", "starting_structures": "28", "hydrogen_is": "H on metal", "hydrogen": [{"nearest_O_Å": 2.536, "its_metals": "Ga at 1.56 Å (3 O), Zn at 2.11 Å (4 O)", "Bader_charge_e": -0.41}], "from_the_chosen_site_Å": 0.24, "film's_change": {"furthest_move": "Ga by 1.04 Å", "move_over_0.5_Å": "1 Ga and 1 Zn", "bonds_broken": "1 Zn–O", "bonds_made": "1 Ga–O"}, "atoms_within_3.5_Å_xyz": "H 0.00 0.00 0.00; Ga -1.30 0.81 -0.31; Zn 2.06 0.42 -0.22; O 1.98 -1.50 -0.50; O 1.39 1.97 -1.19; O 0.27 -1.11 2.58; O -2.80 -0.02 0.38; O -1.54 1.15 -2.12; O -1.77 2.27 0.69; Ga 0.74 -2.48 -1.48; Ga -0.42 -2.48 1.62; O -0.66 -1.74 -2.44; Ga -0.52 -0.05 -3.14; O -0.21 -3.24 -0.05; O 2.70 0.94 1.67; O 1.29 0.16 -3.11", "H's_wavenumbers_cm⁻¹": [1906, 732, 577], "formation_energy_eV": {"r²SCAN": 3.99, "HSE06": 4.17, "DD-PBE0": 4.78, "HISS": 4.84, "HSE06, relaxed": 4.19}, "of_which_the_images'_correction_in_r²SCAN_eV": 0.13, "a_lower_form_one_hop_away": {"hop": "from H on metal to a hydroxyl", "barrier_in_r²SCAN_eV": 1.26, "formation_energy_eV": {"r²SCAN": 3.74, "HSE06": 3.82, "DD-PBE0": 4.47, "HISS": 4.62, "HSE06, relaxed": 3.84}}, "to_add_for_a_free_energy_eV": {"note": "Those two gases can't be in equilibrium together. In H₂, water sets a far lower potential for O, which wasn't calculated."}}, {"charge": "0", "starting_structures": "12, of which 4 gave electrons to the conduction band and 2 trapped their charge elsewhere in the film", "hydrogen_is": "H on metal", "hydrogen": [{"nearest_O_Å": 2.407, "its_metals": "Ga at 1.62 Å (3 O), Zn at 1.84 Å (4 O)", "Bader_charge_e": -0.4}], "trapped_electrons": {"of_the_highest_filled_level": "Ga with 3 O has 29% (and gains 0.52 e), Ga with 3 O has 6% (and gains 0.31 e)", "closest_of_those_metals": "Ga–Ga at 2.77 Å, against 3.05 in the perfect film"}, "from_the_chosen_site_Å": 0.91, "film's_change": {"furthest_move": "O by 0.27 Å"}, "trapped_electrons'_Kohn–Sham_level_eV": {"r²SCAN": -0.21, "HSE06": -0.83, "DD-PBE0": -1.97, "HISS": -1.45, "HSE06, relaxed": -0.82}, "formation_energy_eV": {"r²SCAN": 5.07, "HSE06": 5.04, "DD-PBE0": 5.15, "HISS": 5.43, "HSE06, relaxed": 5.03}}, {"charge": "−1", "starting_structures": "98, of which 35 gave electrons to the conduction band, 5 trapped their charge elsewhere in the film and 6 went to another place or bonding", "hydrogen_is": "H on metal", "hydrogen": [{"nearest_O_Å": 2.575, "its_metals": "Ga at 1.56 Å (3 O), Zn at 2.05 Å (4 O)", "Bader_charge_e": -0.41}], "trapped_electrons": {"of_the_highest_filled_level": "Ga with 3 O has 24% (and gains 0.81 e), Ga with 4 O has 14% (and gains 0.41 e)", "closest_of_those_metals": "Ga–Ga at 2.59 Å, against 3.13 in the perfect film"}, "from_the_chosen_site_Å": 0.37, "film's_change": {"furthest_move": "O by 2.22 Å", "move_over_0.5_Å": "4 O, 2 Ga and 2 Zn", "bonds_broken": "3 Ga–O and 3 Zn–O", "bonds_made": "2 Ga–O and 2 Zn–O"}, "atoms_within_3.5_Å_xyz": "H 0.00 0.00 0.00; Ga -1.33 0.77 -0.29; Zn 2.01 0.28 -0.26; O 1.91 -1.65 -0.50; O 1.41 1.85 -1.26; O -0.04 -1.21 2.36; O -1.52 1.02 -2.12; O -2.87 -0.02 0.37; O -1.78 2.25 0.71; Ga -1.29 -2.29 1.47; Ga 0.63 -2.71 -1.32; O -0.67 -1.91 -2.40; Ga -0.51 -0.22 -3.13; O 2.69 0.77 1.63; O -0.37 -3.41 0.09; O 1.29 0.02 -3.19", "H's_wavenumbers_cm⁻¹": [1905, 759, 575], "trapped_electrons'_Kohn–Sham_level_eV": {"r²SCAN": -0.95, "HSE06": -1.7, "DD-PBE0": -2.85, "HISS": -2.35, "HSE06, relaxed": -1.72}, "formation_energy_eV": {"r²SCAN": 4.55, "HSE06": 4.19, "DD-PBE0": 3.77, "HISS": 4.22, "HSE06, relaxed": 4.15}, "of_which_the_images'_correction_in_r²SCAN_eV": 0.09, "to_add_for_a_free_energy_eV": {"note": "Those two gases can't be in equilibrium together. In H₂, water sets a far lower potential for O, which wasn't calculated."}}], "level_(+1/−1)_from_the_conduction_edge_eV": {"r²SCAN": 0.28, "HSE06": 0.01, "DD-PBE0": -0.5, "HISS": -0.31, "HSE06, relaxed": -0.02}, "that_level_with_the_lower_forms_one_hop_away_eV": {"r²SCAN": 0.4, "HSE06": 0.19, "DD-PBE0": -0.35, "HISS": -0.2, "HSE06, relaxed": 0.16}, "stable_charge_at_the_conduction_edge,_before_any_hop": {"r²SCAN": "+1", "HSE06": "+1", "DD-PBE0": "−1", "HISS": "−1", "HSE06, relaxed": "−1"}, "those_methods_agree_on_it": false, "formation_energy_of_this_site's_vacancy_with_no_H,_before_any_settling_elsewhere,_by_charge_eV": {"+2": {"r²SCAN": 4.64, "HSE06": 4.92, "DD-PBE0": 6.0, "HISS": 5.78, "HSE06, relaxed": 4.96}, "0": {"r²SCAN": 3.7, "HSE06": 3.55, "DD-PBE0": 3.68, "HISS": 3.99, "HSE06, relaxed": 3.55}}, "energy_of_filling_it_from_H₂,_for_each_H,_with_electrons_at_the_conduction_edge_eV": {"from charge 0 to +1": {"r²SCAN": 0.28, "HSE06": 0.62, "DD-PBE0": 1.09, "HISS": 0.85, "HSE06, relaxed": 0.64}, "from charge +2 to +1": {"r²SCAN": -0.65, "HSE06": -0.75, "DD-PBE0": -1.22, "HISS": -0.94, "HSE06, relaxed": -0.78}}, "notes": ["At charge 0, in r²SCAN, the highest filled level lies over the conduction edge or within 0.6 eV of it, so in a larger cell the band may take its electrons.", "At charge −1, the film doesn't go back once the defect is undone, but in r²SCAN stays 1.14 eV over where it began.", "In relaxed HSE06, the other charge is the stable one after that hop."], "note_on_the_runs": "A run of rough relaxations has up to four, with the time of all and the steps of the longest.", "run_times": ["rough r²SCAN relaxations of a search, in our DFT code, 60 runs (174 atoms): 101 to 2,764 s each on 4 vCPUs (AMD EPYC, AMD EPYC 9755, Intel Xeon).", "relaxations with a learned potential, and not DFT (174 atoms): 8 s on one shared H100.", "r²SCAN relaxation and single point, in our DFT code, 6 runs (174 atoms): 286 to 1,138 s each on 8 vCPUs (AMD EPYC 9755, Intel Xeon).", "single points in HSE06, DD-PBE0, HISS, with the search for lower states, in our DFT code, 5 runs (174 atoms): 38 to 208 s each on one H100.", "HSE06 relaxation and single point, in our DFT code, 5 runs (174 atoms): 21 to 73 s each on one H100.", "r²SCAN force constants by finite differences, in our DFT code, 3 runs (174 atoms): 159 to 351 s each on 8 vCPUs (AMD EPYC, AMD EPYC 9755).", "the molecule O₂ in each method, in our DFT code (2 atoms): 44 s on one H200.", "the molecule H₂ in each method, in our DFT code (2 atoms): 41 s on one H200.", "single points in r²SCAN, HSE06, DD-PBE0, HISS, with the search for lower states, in our DFT code (174 atoms): 133 s on one H100.", "single points in HSE06, with the search for lower states, in our DFT code (174 atoms): 40 s on one H100."]}